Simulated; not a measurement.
{"formula": "Zr2TiNi4As4", "space_group": "Pm", "property": "relaxed structure and formation energy", "method": {"name": "r²SCAN", "program": "dft", "known_error": "On compounds other than oxides and halides in our tests, it missed measured formation enthalpies by 0.06 eV per atom and volumes by 1.6% on average. Its competing phases and elements may have used any of our builds. Put on one zero, their energies agreed within 0.13 meV per atom in nine of ten, but about one magnetic run in fifty ended in another state."}, "notes": ["A learned potential took the relaxation's first steps, and DFT finished it. No distortion of lower symmetry was looked for, except any that an order of spins or orbitals brings, so the crystal may be unstable against one.", "The hull is built from a list of measured and predicted phases of these elements, in the same method. Most of those were relaxed by a learned potential and then loosely by DFT, which in a few left the potential's cell as it was.", "In our tests the cohesive energies of 22 transition metals missed by 0.4 eV per atom on average, and a compound carries its elements' errors in proportion.", "The states at the Fermi level are averaged over about 0.1 eV.", "A label such as Zr1 counts that element's sites, in the structure's order.", "Our list of phases has no other structure of this formula, so none was compared."], "values": {"formation_energy_eV_per_atom": -0.814, "energy_above_hull_meV_per_atom": 37, "cohesive_energy_eV_per_atom": 5.01, "band_gap_eV": 0.0, "states_at_fermi_level_per_eV_per_atom": 0.24, "unenhanced_sommerfeld_coefficient_mJ_per_K2_per_mol_of_atoms": 0.56, "density_g_per_cm3": 7.38, "volume_Å3_per_atom": 15.64, "magnetic_order": "none", "dimensions_of_bonding": 3, "is_polar": true, "nearest_neighbours_Å": {"Ni–As": 2.35, "Zr–As": 2.6, "Ti–As": 2.66}, "neighbours": {"Zr1": "5 As (1 at 2.60, 2 at 2.67 and 2 at 2.75 Å), 6 Ni at 2.80 to 3.03 Å and 2 Ti at 3.27 and 3.39 Å [1 more As at 3.54 Å]", "Zr2": "5 As (3 at 2.71 and 2 at 2.78 Å), 6 Ni at 2.76 to 3.01 Å and 2 Ti at 3.30 Å [1 more As at 3.40 Å]", "Ti": "5 As (2 at 2.66, 2 at 2.70 and 1 at 2.71 Å), 6 Ni at 2.70 to 2.99 Å and 4 Zr (1 at 3.27, 2 at 3.30 and 1 at 3.39 Å) [1 more As at 3.64 Å]", "Ni1": "4 As (1 at 2.35, 2 at 2.37 and 1 at 2.41 Å), 2 Ni at 2.76 Å, 3 Zr (1 at 2.80 and 2 at 3.01 Å) and 1 Ti at 2.99 Å [NiAs₄ tetrahedron, angles 92 to 117°]", "Ni2": "4 As (2 at 2.35, 1 at 2.46 and 1 at 2.51 Å), 2 Ni at 2.64 Å, 1 Ti at 2.70 Å and 3 Zr (2 at 2.76 and 1 at 3.03 Å) [NiAs₄ tetrahedron, angles 102 to 114°]", "Ni3 and Ni4": "4 As at 2.35 to 2.52 Å, 2 Ni at 2.64 to 2.76 Å, 3 Zr at 2.77 to 3.01 Å and 2 Ti at 2.83 to 2.95 Å [NiAs₄ tetrahedron, angles 97 to 117°]", "As1": "4 Ni (1 at 2.35, 2 at 2.44 and 1 at 2.46 Å) and 3 Zr (1 at 2.60 and 2 at 2.78 Å)", "As2": "4 Ni (2 at 2.35, 1 at 2.41 and 1 at 2.51 Å), 2 Zr at 2.71 Å and 1 Ti at 2.71 Å", "As3": "4 Ni (3 at 2.37 and 1 at 2.52 Å), 2 Ti at 2.66 Å and 3 Zr (1 at 2.71 and 2 at 2.75 Å)", "As4": "4 Ni (2 at 2.35, 1 at 2.38 and 1 at 2.48 Å), 2 Zr at 2.67 Å and 2 Ti at 2.70 Å"}, "shortest_distances_of_other_pairs_Å": {"Zr–Zr": 3.79, "Ti–Ti": 3.79}, "lowest_mixture_of_other_formulas": [{"formula": "Zr2Ni3As3", "space_group": "Pnma", "share_of_atoms": 0.727, "formation_energy_eV_per_atom": -0.861, "structure_is_from": "OQMD"}, {"formula": "TiNiAs", "space_group": "Pnma", "share_of_atoms": 0.273, "formation_energy_eV_per_atom": -0.826, "structure_is_from": "the Materials Project"}], "energy_above_that_mixture_meV_per_atom": 37}, "structure": {"cell": {"a": 6.364, "b": 3.787, "c": 7.141, "beta": 90.43}, "sites": [["Zr", "1a", 0, 0, 0], ["Zr", "1b", 0.4652, 0.5, 0.5112], ["Ti", "1a", 0.5113, 0, 0.1359], ["Ni", "1a", 0.1291, 0, 0.3758], ["Ni", "1a", 0.5999, 0, 0.7666], ["Ni", "1b", 0.3424, 0.5, 0.8823], ["Ni", "1b", 0.8376, 0.5, 0.2639], ["As", "1a", 0.2208, 0, 0.6949], ["As", "1a", 0.7596, 0, 0.4458], ["As", "1b", 0.2252, 0.5, 0.1966], ["As", "1b", 0.7119, 0.5, 0.9349]], "relaxed_in": "r²SCAN", "before_relaxation": {"source": "a calculated one from the Open Quantum Materials Database", "space_group": "Pm", "cell": {"a": 6.371, "b": 3.81, "c": 7.229, "beta": 90.44}, "sites": [["Zr", "1a", 0, 0, 0], ["Zr", "1b", 0.4617, 0.5, 0.5075], ["Ti", "1a", 0.5117, 0, 0.1347], ["Ni", "1a", 0.1293, 0, 0.3749], ["Ni", "1a", 0.5994, 0, 0.763], ["Ni", "1b", 0.3389, 0.5, 0.879], ["Ni", "1b", 0.8343, 0.5, 0.2609], ["As", "1a", 0.2149, 0, 0.6925], ["As", "1a", 0.7585, 0, 0.4443], ["As", "1b", 0.2257, 0.5, 0.1938], ["As", "1b", 0.7113, 0.5, 0.932]]}}, "notes_on_the_results": {"notes": ["Through its 5 As, Zr1 shares edges with 2 Zr, 2 Ti and 6 Ni, and corners with 4 Zr (Zr–As–Zr 135°), 4 Ti and 8 Ni. Through its 5 As, Zr2 shares edges with 2 Zr, 2 Ti and 6 Ni, and corners with 4 Zr (Zr–As–Zr 135°) and 8 Ni. Through its 5 As, Ti shares edges with 4 Zr, 2 Ti and 6 Ni, and corners with 4 Zr and 8 Ni. Through its 4 As, each Ni shares edges with 3 Zr, 1 to 2 Ti and 2 Ni, and corners with 3 to 5 Zr, 0 to 3 Ti and 8 Ni (Ni–As–Ni 102 to 127°).", "The formation energy is relative to ω-Zr (lower in r²SCAN than its usual form), ω-Ti (lower in r²SCAN than its usual form), ferromagnetic fcc Ni and black As (not its usual form).", "No lower state came from starting with parallel or opposed spins.", "It has no gap, as the valence and conduction bands overlap, by at least 0.35 eV."]}, "run_times": {"relaxation_and_ground_state": ["The learned potential PET-OMat, first guess at the structure, which DFT may not use (11 atoms): 10 s on 4 vCPUs (AMD EPYC).", "r²SCAN single point, 4 runs (11 atoms): from 20 s (192 k-points, light settings) to 28 s (48 k-points, spin-polarised) on 4 vCPUs (AMD EPYC), summing to 94 s.", "r²SCAN single point, 8 runs: from 11 s (11 atoms, 192 k-points, spin-polarised, light settings) to 33 s (22 atoms, 96 k-points, spin-polarised, light settings) on 16 vCPUs (AMD EPYC), summing to 3.1 min.", "r²SCAN relaxation (11 atoms, 216 k-points, 6 steps): 25 s on 16 vCPUs (AMD EPYC).", "r²SCAN single point with band energies, 3 runs (11 atoms, 252 k-points): from 15 s (bands at 41 k-points) to 74 s (bands at 1,234 k-points) on 16 vCPUs (AMD EPYC), summing to 2.0 min.", "r²SCAN single point with band energies (11 atoms, 252 k-points, bands at 17 k-points): 32 s on 4 vCPUs (AMD EPYC).", "Together these used 96 vCPU-minutes."]}}